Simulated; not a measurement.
{"formula": "AgPd(IO3)3", "space_group": "P-1", "property": "each d shell's own U and V, and the gap and moments with them", "method": {"name": "linear response for U and V in r²SCAN, starting from the crystal as relaxed in r²SCAN", "program": "dft", "settings": {"element": "Pd"}, "run_in": "r²SCAN+U+V", "as_run": ["The DFT code calculated U and V by linear response in r²SCAN, without spin and with no atom moved, and repeated that until they were self-consistent."], "by_quantity": ["band gap: r²SCAN with its own U and V"], "in_general": "U, the repulsion within a d shell, and V, that with the ligands' p shells, come from their occupations' response to shifted levels, self-consistently in r²SCAN, on the ground state's structure and magnetic order. A U belongs to its functional and orbitals, here the 2+ ions'. Gaps missed measured ones by 0.4 eV on average in chlorides, bromides and chalcogenides, and 1 in oxides. MnF₂'s is over 3 eV too narrow. The DFT code calculates the states, their responses and each U and V. Our own scripts take means, gaps and orbitals' shares from its outputs, and the middle of any V that it gives only as a range.", "caveats": ["U and V are calculated, but the orbitals on which they act were chosen here partly for giving gaps nearer to some measured ones, perhaps including this crystal's."]}, "notes": ["The DFT code calculated U and V by linear response in r²SCAN, without spin and with no atom moved, and repeated that until they were self-consistent.", "The d shell is full on Ag, which gets no U, since a full shell barely responds."], "structure": {"cell": {"a": 7.385, "b": 8.078, "c": 8.519, "alpha": 63.18, "beta": 76.7, "gamma": 82.74}, "sites": [["Ag", "2i", 0.3085, 0.164, 0.1635], ["Pd", "1a", 0, 0, 0], ["Pd", "1b", 0, 0, 0.5], ["I", "2i", 0.2588, 0.6448, 0.7632], ["I", "2i", 0.2815, 0.2054, 0.5992], ["I", "2i", 0.3045, 0.7114, 0.2145], ["O", "2i", 0.0817, 0.2222, 0.7703], ["O", "2i", 0.107, 0.861, 0.7236], ["O", "2i", 0.137, 0.2272, 0.438], ["O", "2i", 0.2198, 0.56, 0.0018], ["O", "2i", 0.2724, 0.9329, 0.014], ["O", "2i", 0.3253, 0.4466, 0.5065], ["O", "2i", 0.3319, 0.828, 0.3469], ["O", "2i", 0.4512, 0.3282, 0.8649], ["O", "2i", 0.4781, 0.764, 0.6874]], "relaxed_in": "r²SCAN", "starting_structure": "a measured one from the Crystallography Open Database"}, "values": {"mean_U_by_linear_response_in_r²SCAN_in_eV": 7.04, "mean_V_to_the_ligands_by_linear_response_in_r²SCAN_in_eV": 1.17, "band_gap_by_r²SCAN+U+V_in_eV": 2.96, "band_gap_by_r²SCAN+U_with_its_own_U_and_no_V_in_eV": 2.85, "largest_moment_of_an_atom_by_r²SCAN+U+V_in_μB": 0}, "notes_on_the_results": {"notes": ["U: Pd1 7.06 and Pd2 7.02 eV. V: Pd–O 1.23 eV at 1.99 Å and 1.13 eV at 2.03 Å, with 1.15 to 1.19 eV at lengths between.", "Raising the d levels of one Pd atom drives electrons out of its shell at 0.122 per eV with the potential held, and at 0.0685 once the other electrons have responded, on average over the Pd atoms. U is roughly the difference of those two rates' reciprocals.", "Occupations of the natural d orbitals, out of 1: Pd1, 8.58 electrons, 0.99 × 3, 0.96, 0.36 of each spin; Pd2, 8.58 electrons, 0.99 × 3, 0.96, 0.36 of each spin.", "Band gap: U and V give 2.96 eV, the same U alone gives 2.85 eV, and plain r²SCAN gives 1.87 eV.", "Within 0.3 eV of the k-mesh's band edges, the valence band is 61% Ag d and 33% O p, and the conduction band 46% I p, 29% O p and 10% Pd d. Here d is counted on the 2+ ions' orbitals."]}, "run_times": {"this_calculation": ["r²SCAN+U+V self-consistent Hubbard parameters by DFPT with ground states and bands (28 atoms, 6 k-points, 6-point q-mesh): 49 min on 32 vCPUs (Intel Xeon)."]}}